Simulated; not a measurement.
{"formula": "Cu3InO6", "space_group": "Cmmm", "property": "shifts of the vibrations at Γ with pressure", "method": {"name": "harmonic modes at Γ, from force constants by displacements in r²SCAN, in cells with 2% less and more volume, with the shape and atoms relaxed, in the same magnetic order", "program": "The DFT code, with our own scripts for the modes and their slopes", "known_error": "We haven't tested a magnet's slopes against measurement, but in 14 insulators without moments, half of 62 measured slopes, all under 10 cm⁻¹ per GPa, were met within 0.4."}, "notes": ["A Grüneisen parameter is −d ln ν/d ln V, and a slope is that times the frequency over the bulk modulus, both at zero pressure and 0 K.", "In our tests, two codes' Grüneisen parameters differed by up to 0.15 for lines above 170 cm⁻¹, and mostly by up to 0.4 for those from 90 to 150, and none under 90 was compared. For a line near 90 cm⁻¹ that pressure softens fast, they were −5.9 and −4.4.", "Polar modes are taken at their transverse frequencies.", "The remaining notes are on the crystal's structure and ground state.", "r²SCAN can choose the wrong magnetic order, or give one to a crystal that really has none."], "caution": "The crystal's structure or ground state is in some doubt; see the notes after the results.", "structure": {"cell": {"a": 6.859, "b": 9.628, "c": 3.141}, "sites": [["Cu", "2a", 0, 0, 0], ["Cu", "4f", 0.25, 0.25, 0.5], ["In", "2b", 0.5, 0, 0], ["O", "4j", 0, 0.3475, 0.5], ["O", "8p", 0.1938, 0.1276, 0]], "relaxed_in": "r²SCAN", "starting_structure": "a calculated one from the Alexandria database"}, "values": {"highest_mode_slope_cm-1_per_GPa": 5.1, "highest_mode_gruneisen_parameter": 1.42, "least_gruneisen_parameter_of_modes_from_50_cm-1": 0.2, "modes": [{"frequency_cm-1": 99, "symmetry": "B3u", "allowed_in": "infrared", "gruneisen_parameter": 2.9, "slope_cm-1_per_GPa": 1.5, "kinetic_energy_and_motion": "In 66%, Cu 27%"}, {"frequency_cm-1": 139, "symmetry": "B2u", "allowed_in": "infrared", "gruneisen_parameter": 1.0, "slope_cm-1_per_GPa": 0.7, "kinetic_energy_and_motion": "In 44%, Cu 41%"}, {"frequency_cm-1": 149, "symmetry": "Au", "allowed_in": "neither Raman nor infrared", "gruneisen_parameter": 0.2, "slope_cm-1_per_GPa": 0.2, "kinetic_energy_and_motion": "Cu 78%, O 22%"}, {"frequency_cm-1": 153, "symmetry": "B1u", "allowed_in": "infrared", "gruneisen_parameter": 0.5, "slope_cm-1_per_GPa": 0.4, "kinetic_energy_and_motion": "In 56%, Cu 35%"}, {"frequency_cm-1": 197, "symmetry": "B1u", "allowed_in": "infrared", "gruneisen_parameter": 1.01, "slope_cm-1_per_GPa": 1.1, "kinetic_energy_and_motion": "Cu 94%"}, {"frequency_cm-1": 233, "symmetry": "B3u", "allowed_in": "infrared", "gruneisen_parameter": 1.11, "slope_cm-1_per_GPa": 1.4, "kinetic_energy_and_motion": "Cu 88%"}, {"frequency_cm-1": 246, "symmetry": "B1g", "allowed_in": "Raman", "gruneisen_parameter": 1.27, "slope_cm-1_per_GPa": 1.7, "kinetic_energy_and_motion": "O 100%"}, {"frequency_cm-1": 270, "symmetry": "B2u", "allowed_in": "infrared", "gruneisen_parameter": 2.2, "slope_cm-1_per_GPa": 3.2, "kinetic_energy_and_motion": "Cu 72%, O 22%"}, {"frequency_cm-1": 287, "symmetry": "B3u", "allowed_in": "infrared", "gruneisen_parameter": 1.26, "slope_cm-1_per_GPa": 1.9, "kinetic_energy_and_motion": "Cu 81%, O 16%"}, {"frequency_cm-1": 299, "symmetry": "B3g", "allowed_in": "Raman", "gruneisen_parameter": 2.37, "slope_cm-1_per_GPa": 3.8, "kinetic_energy_and_motion": "O 100%; stretches Cu–O"}, {"frequency_cm-1": 312, "symmetry": "B2u", "allowed_in": "infrared", "gruneisen_parameter": 1.64, "slope_cm-1_per_GPa": 2.7, "kinetic_energy_and_motion": "Cu 76%, In 16%"}, {"frequency_cm-1": 335, "symmetry": "B2g", "allowed_in": "Raman", "gruneisen_parameter": 2.22, "slope_cm-1_per_GPa": 4.0, "kinetic_energy_and_motion": "O 100%; stretches Cu–O"}, {"frequency_cm-1": 392, "symmetry": "Ag", "allowed_in": "Raman", "gruneisen_parameter": 0.97, "slope_cm-1_per_GPa": 2.0, "kinetic_energy_and_motion": "O 100%"}, {"frequency_cm-1": 411, "symmetry": "B2u", "allowed_in": "infrared", "gruneisen_parameter": 0.66, "slope_cm-1_per_GPa": 1.4, "kinetic_energy_and_motion": "O 69%, Cu 30%"}, {"frequency_cm-1": 414, "symmetry": "B3g", "allowed_in": "Raman", "gruneisen_parameter": 1.03, "slope_cm-1_per_GPa": 2.3, "kinetic_energy_and_motion": "O 100%"}, {"frequency_cm-1": 425, "symmetry": "B3u", "allowed_in": "infrared", "gruneisen_parameter": 1.24, "slope_cm-1_per_GPa": 2.8, "kinetic_energy_and_motion": "O 75%, Cu 25%"}, {"frequency_cm-1": 427, "symmetry": "Au", "allowed_in": "neither Raman nor infrared", "gruneisen_parameter": 2.08, "slope_cm-1_per_GPa": 4.7, "kinetic_energy_and_motion": "O 78%, Cu 22%; stretches Cu–O"}, {"frequency_cm-1": 452, "symmetry": "B1u", "allowed_in": "infrared", "gruneisen_parameter": 1.2, "slope_cm-1_per_GPa": 2.9, "kinetic_energy_and_motion": "O 78%"}, {"frequency_cm-1": 486, "symmetry": "B1g", "allowed_in": "Raman", "gruneisen_parameter": 2.07, "slope_cm-1_per_GPa": 5.4, "kinetic_energy_and_motion": "O 100%; stretches Cu–O"}, {"frequency_cm-1": 486, "symmetry": "B2u", "allowed_in": "infrared", "gruneisen_parameter": 1.7, "slope_cm-1_per_GPa": 4.4, "kinetic_energy_and_motion": "O 84%"}, {"frequency_cm-1": 496, "symmetry": "B1u", "allowed_in": "infrared", "gruneisen_parameter": 1.38, "slope_cm-1_per_GPa": 3.6, "kinetic_energy_and_motion": "O 88%; stretches Cu–O"}, {"frequency_cm-1": 536, "symmetry": "Ag", "allowed_in": "Raman", "gruneisen_parameter": 1.2, "slope_cm-1_per_GPa": 3.4, "kinetic_energy_and_motion": "O 100%"}, {"frequency_cm-1": 555, "symmetry": "B3u", "allowed_in": "infrared", "gruneisen_parameter": 1.95, "slope_cm-1_per_GPa": 5.8, "kinetic_energy_and_motion": "O 90%; stretches Cu–O"}, {"frequency_cm-1": 642, "symmetry": "B1g", "allowed_in": "Raman", "gruneisen_parameter": 1.56, "slope_cm-1_per_GPa": 5.3, "kinetic_energy_and_motion": "O 100%; stretches Cu–O"}, {"frequency_cm-1": 643, "symmetry": "B2u", "allowed_in": "infrared", "gruneisen_parameter": 1.59, "slope_cm-1_per_GPa": 5.4, "kinetic_energy_and_motion": "O 77%, Cu 23%; stretches Cu–O"}, {"frequency_cm-1": 664, "symmetry": "B3u", "allowed_in": "infrared", "gruneisen_parameter": 1.57, "slope_cm-1_per_GPa": 5.5, "kinetic_energy_and_motion": "O 80%, Cu 20%; stretches Cu–O"}, {"frequency_cm-1": 673, "symmetry": "Ag", "allowed_in": "Raman", "gruneisen_parameter": 1.42, "slope_cm-1_per_GPa": 5.1, "kinetic_energy_and_motion": "O 100%; stretches Cu–O"}], "bulk_modulus_GPa": 188, "percent_change_of_axes_for_1_percent_of_volume": {"a": 0.29, "b": 0.24, "c": 0.47}}, "ground_state": {"method": "r²SCAN", "program": "dft", "energy_above_hull_meV_per_atom": 40, "magnetic_order": "antiferromagnetic"}, "notes_on_the_results": {"notes": ["A separate calculation of its harmonic spectrum, by frozen waves, found no imaginary mode at its own wavevectors.", "The remaining notes are on the crystal's structure and ground state.", "Without a U, the gap in r²SCAN of a compound with moments on an open d shell can be several times too narrow."]}, "run_times": {"this_property": ["r²SCAN relaxation in a fixed cell, 6 runs (20 atoms, 192 k-points, spin-polarised): from 17 s (1 step) to 27 s (4 steps) on 16 vCPUs (AMD EPYC), summing to 2.3 min.", "r²SCAN finite-difference Γ-point phonons with their ground state, 3 runs (20 atoms, 192 k-points, spin-polarised): 11 to 15 min each on 16 vCPUs (Intel Xeon), summing to 38 min.", "Together these used 11 vCPU-hours."]}}